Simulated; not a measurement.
{"formula": "Sc2Ti2O7", "space_group": "C2/m", "property": "Seebeck coefficient against doping and temperature", "of": {"carriers": "holes"}, "method": {"name": "Boltzmann equation at a constant relaxation time, on r²SCAN's bands with spin–orbit coupling", "program": "The DFT code and BoltzTraP2 26.3.1"}, "notes": ["BoltzTraP2 interpolated the bands from 313 k-points that symmetry leaves distinct, and misses further points near the edges by about 1 meV.", "Each mass is that of one parabolic band with as many holes and the same conductivity or Seebeck coefficient.", "The values without an axis are for grains of all orientations side by side. In so low a symmetry the axes are the conductivity's principal ones, which are found anew at each doping and temperature.", "While one sign of carrier conducts, the coefficient depends on how the relaxation time changes with energy, and not on its length. The second set of values has scattering in proportion to the density of states, which in doped crystals missed measurements by more, nearly always falling short, and sometimes had the wrong sign.", "Doping only moves the Fermi level in the static crystal's bands, which is crude at 10²¹ per cm³. Phonon drag and polarons are left out, and whether the crystal can be so doped or so heated isn't calculated.", "The remaining notes are on the crystal's structure and ground state.", "In a wide-gap oxide of Ti, V, Nb, Ta, Mo or W, the gap in r²SCAN is typically 0 to 15% below the measured edge of absorption, by our tests."], "caution": "Some of these results are doubtful; see the notes after them.", "structure": {"cell": {"a": 6.364, "b": 8.892, "c": 5.171, "beta": 100.38}, "sites": [["Sc", "4g", 0, 0.3126, 0], ["Ti", "4i", 0.2542, 0, 0.395], ["O", "2c", 0, 0, 0.5], ["O", "4i", 0.4318, 0, 0.7315], ["O", "8j", 0.2288, 0.1724, 0.1996]], "relaxed_in": "r²SCAN", "starting_structure": "a calculated one from the Materials Project"}, "values": {"net_doping_per_cm3": [1e+18, 1e+19, 1e+20, 1e+21], "seebeck_coefficient_microvolt_per_K": {"300 K": [699, 501, 307, 137], "600 K": [796, 598, 400, 209], "900 K": [848, 650, 452, 257]}, "seebeck_coefficient_with_scattering_by_density_of_states_microvolt_per_K": {"300 K": [596, 400, 213, 63], "600 K": [716, 518, 322, 136], "900 K": [782, 584, 386, 194]}, "seebeck_coefficient_by_axis_microvolt_per_K": {"best conducting": {"300 K": [701, 503, 308, 135], "600 K": [791, 593, 395, 202], "900 K": [837, 639, 441, 245]}, "second": {"300 K": [701, 503, 312, 152], "600 K": [815, 617, 420, 230], "900 K": [873, 675, 477, 282]}, "third": {"300 K": [688, 490, 296, 128], "600 K": [800, 602, 405, 218], "900 K": [868, 670, 472, 279]}}, "conductivity_over_relaxation_time_1e18_per_ohm_m_s": {"300 K": [0.015, 0.15, 1.5, 13], "600 K": [0.0097, 0.097, 0.96, 8.7], "900 K": [0.0068, 0.068, 0.67, 6.3]}, "conductivity_over_relaxation_time_by_axis_1e18_per_ohm_m_s": {"best conducting": {"300 K": [0.033, 0.33, 3.2, 28], "600 K": [0.02, 0.2, 2.0, 18], "900 K": [0.014, 0.14, 1.4, 13]}, "second": {"300 K": [0.0074, 0.074, 0.72, 6.4], "600 K": [0.0052, 0.052, 0.51, 4.7], "900 K": [0.004, 0.04, 0.4, 3.8]}, "third": {"300 K": [0.006, 0.06, 0.59, 4.8], "600 K": [0.0037, 0.036, 0.36, 3.2], "900 K": [0.0027, 0.027, 0.27, 2.5]}}, "fermi_level_below_the_valence_band_top_eV": {"300 K": [-0.14, -0.08, -0.01, 0.07], "600 K": [-0.35, -0.23, -0.11, 0.01], "900 K": [-0.6, -0.42, -0.24, -0.06]}, "conductivity_mass_in_electron_masses": {"300 K": [1.8, 1.8, 1.9, 2.1], "600 K": [2.9, 2.9, 2.9, 3.3], "900 K": [4.2, 4.2, 4.2, 4.5]}, "seebeck_mass_in_electron_masses": {"300 K": [4.9, 4.9, 5.0, 5.4], "600 K": [5.2, 5.2, 5.2, 5.2], "900 K": [5.2, 5.2, 5.2, 5.2]}, "highest_power_factor_over_relaxation_time_1e10_W_per_m_K2_s": {"300 K": 25, "600 K": 38, "900 K": 41}, "doping_at_that_power_factor_per_cm3": {"300 K": 8e+20, "600 K": 1e+21, "900 K": 1e+21}, "seebeck_coefficient_at_that_power_factor_microvolt_per_K": {"300 K": 152, "600 K": 209, "900 K": 257}, "gap_of_these_bands_eV": 4.19}, "ground_state": {"method": "r²SCAN", "program": "dft", "energy_above_hull_meV_per_atom": 10, "magnetic_order": "none"}, "notes_on_the_results": {"notes": ["The bands have a gap of 4.19 eV, against a gap of 4.19 eV without spin–orbit coupling.", "Within 0.3 eV of their top, the valence bands have maxima at the zone-boundary point k = (0, 1, 0.5) (one valley), at the zone-boundary point k = (0.5, 0.5, −0.5) (2 valleys, 0.02 eV lower), at the zone-boundary point k = (0, 1, 0) (one valley, 0.10 eV lower), at a point near k = (0.39, 0, −0.03) (2 valleys, 0.11 eV lower) and further off at other points. Here k is in the reciprocal axes of the conventional cell. Valleys with a barrier of under 15 meV between them count as one.", "The highest power factor is sought among the dopings of 10¹⁷ to 10²¹ per cm³ that give the coefficient the carriers' own sign, and leave the Fermi level within 0.5 eV of the gap. At 600 and 900 K it is still rising at one of those limits."], "on_the_method": {"known_error": "In our only tests with gaps over 1 eV in r²SCAN, on three oxides and TiCoSb, whose gaps reach 2.2 eV, it fell short of all 14 measured coefficients, typically by a third."}}, "run_times": {"this_property": ["r²SCAN+SOC single point with band energies, 3 runs (11 atoms, 75 k-points): from 8 s (bands at 5 k-points) to 80 s (bands at 259 k-points) on 16 vCPUs, summing to 1.8 min.", "BoltzTraP2, band interpolation and Boltzmann transport (11 atoms, 13 bands, 313 irreducible k-points): 13 s on 4 vCPUs (AMD EPYC).", "BoltzTraP2, band interpolation and search for valleys (11 atoms, 13 bands, 313 irreducible k-points): 5 s on 4 vCPUs (AMD EPYC).", "Together these used 29 vCPU-minutes."]}}